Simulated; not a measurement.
{"material": "amorphous Ga₀.₇Zr₀.₃O₁.₆₅ on 4H-SiC", "family": "amorphous insulators on GaN and silicon carbide", "design": {"channel": "4H-SiC", "host": "Ga", "guest": "Zr", "share": 0.3, "nitrogen": 0}, "what": "one periodic stack of amorphous Ga₀.₇Zr₀.₃O₁.₆₅ and 4H-SiC(0001), with two interfaces", "formula": "Ga28Zr12C120H24O78Si120", "method": "Quenched from the melt with the learned potential PET-MAD, and partly relaxed in r²SCAN with the channel's inner planes held. The barriers use this stack's line-up, HSE06 edges for the channel, and dielectric-dependent PBE0 edges for the vibrating glass. The channel is two mirrored halves, whose backs are capped with hydrogen and face each other across a gap.", "check_against_measurements": {"summary": "Barriers for holes were compared with 18 photoemission values from three groups, mostly of simple oxides on GaN. A change of insulator within one group's values was 0.63 eV off, against 1.03 eV for predicting no change, but among the metal oxides alone it was hardly better than predicting no change. Barriers for electrons failed the same check (1.6 eV off, no better than no change), and oxynitrides, the interface's own dipole and the other properties are unchecked.", "properties": {"barrier for holes": {"bar": "missed, with an error in a change of 0.63 eV, where 0.5 was allowed and predicting no change gives 1.03", "least_change_taken_as_resolved": "0.65 eV"}}, "failed": {"barrier for electrons": "an error in a change of 1.63 eV, against a bar of 0.50 and 1.60 for predicting no change"}}, "known_limit": "Against 12 measured cases on GaN and SiC, ten of this method's conduction edges were within about 0.8 eV, as often high as low. MgO's was about 3 eV too low, and that of an oxide of Al and Ti 1.5 eV too high. So a change in the barrier for electrons between insulators was no better than predicting none.", "caveats": ["By our own rule, a cell is partly crystallised if its cations' strongest Bragg peak is over half a perfect crystal's. Glassy ones have 0.15 to 0.4 of it, and some lie between.", "The hybrid's gaps of these glasses can miss those of real films by about 2 eV either way. Silica's is 9.9 eV against a measured 8.9 (Afanas'ev and Stesmans, 2000), and MgO's barriers on GaN are 2.3 eV for holes and 0.1 for electrons, against a measured 1.2 and 2.8 (Supardan and colleagues, 2019)."], "quench_ps": 13.8, "partly_crystallised": false, "strongest_bragg_peak_of_the_cations": 0.196, "barriers_ev": {"electrons": -0.008, "holes": 2.176}, "r2scan_gap_at_one_k_point_ev": 2.489, "largest_force_left_ev_angstrom": 0.072, "structure_from_learned_potential": {"lattice_angstrom": [[9.228, 5.328, 0.0], [-9.228, 5.328, 0.0], [0.0, 0.0, 44.692]], "sites_fractional": [["Si", 0.9977, 0.4963, 0.6148], ["Si", 0.1677, 0.8342, 0.6128], ["Si", 0.9984, 0.0023, 0.6128], ["Si", 0.1617, 0.3311, 0.6145], ["Si", 0.3355, 0.6693, 0.6133], ["Si", 0.3299, 0.1663, 0.6114], ["Si", 0.4984, 0.4963, 0.6132], ["Si", 0.6644, 0.8355, 0.613], ["Si", 0.4964, 0.0009, 0.6121], ["Si", 0.6693, 0.3334, 0.6128], ["Si", 0.8305, 0.67, 0.6145], ["Si", 0.8256, 0.1638, 0.613], ["C", 0.1649, 0.6644, 0.6002], ["C", 0.3305, 0.0003, 0.5979], ["C", 0.1643, 0.1685, 0.5988], ["C", 0.3308, 0.4984, 0.6003], ["C", 0.4985, 0.8343, 0.5987], ["C", 0.5007, 0.3321, 0.599], ["C", 0.6627, 0.6666, 0.5993], ["C", 0.8312, 0.0001, 0.5992], ["C", 0.6636, 0.1666, 0.5981], ["C", 0.8347, 0.5026, 0.6004], ["C", 0.9996, 0.8345, 0.5997], ["C", 0.9961, 0.3309, 0.5997], ["Si", 0.1659, 0.6658, 0.5573], ["Si", 0.3328, 1.0, 0.5563], ["Si", 0.166, 0.1672, 0.5567], ["Si", 0.3328, 0.4997, 0.5574], ["Si", 0.4997, 0.8332, 0.5567], ["Si", 0.5004, 0.3332, 0.5568], ["Si", 0.6659, 0.6667, 0.5571], ["Si", 0.8329, 0.0, 0.5569], ["Si", 0.6662, 0.1668, 0.5565], ["Si", 0.834, 0.5007, 0.5575], ["Si", 0.9998, 0.8334, 0.5572], ["Si", 0.9993, 0.333, 0.5573], ["C", 0.1667, 0.5, 0.5429], ["C", 0.3333, 0.8333, 0.5429], ["C", 0.1667, 1.0, 0.5429], ["C", 0.3333, 0.3333, 0.5429], ["C", 0.5, 0.6667, 0.5429], ["C", 0.5, 0.1667, 0.5429], ["C", 0.6667, 0.5, 0.5429], ["C", 0.8333, 0.8333, 0.5429], ["C", 0.6667, 1.0, 0.5429], ["C", 0.8333, 0.3333, 0.5429], ["C", 0.0, 0.6667, 0.5429], ["C", 0.0, 0.1667, 0.5429], ["Si", 0.1667, 0.5, 0.5005], ["Si", 0.3333, 0.8333, 0.5005], ["Si", 0.1667, 1.0, 0.5005], ["Si", 0.3333, 0.3333, 0.5005], ["Si", 0.5, 0.6667, 0.5005], ["Si", 0.5, 0.1667, 0.5005], ["Si", 0.6667, 0.5, 0.5005], ["Si", 0.8333, 0.8333, 0.5005], ["Si", 0.6667, 1.0, 0.5005], ["Si", 0.8333, 0.3333, 0.5005], ["Si", 0.0, 0.6667, 0.5005], ["Si", 0.0, 0.1667, 0.5005], ["C", 0.1667, 0.6667, 0.4864], ["C", 0.3333, 0.0, 0.4864], ["C", 0.1667, 0.1667, 0.4864], ["C", 0.3333, 0.5, 0.4864], ["C", 0.5, 0.8333, 0.4864], ["C", 0.5, 0.3333, 0.4864], ["C", 0.6667, 0.6667, 0.4864], ["C", 0.8333, 0.0, 0.4864], ["C", 0.6667, 0.1667, 0.4864], ["C", 0.8333, 0.5, 0.4864], ["C", 0.0, 0.8333, 0.4864], ["C", 0.0, 0.3333, 0.4864], ["Si", 0.1667, 0.6667, 0.4441], ["Si", 0.3333, 0.0, 0.4441], ["Si", 0.1667, 0.1667, 0.4441], ["Si", 0.3333, 0.5, 0.4441], ["Si", 0.5, 0.8333, 0.4441], ["Si", 0.5, 0.3333, 0.4441], ["Si", 0.6667, 0.6667, 0.4441], ["Si", 0.8333, 0.0, 0.4441], ["Si", 0.6667, 0.1667, 0.4441], ["Si", 0.8333, 0.5, 0.4441], ["Si", 0.0, 0.8333, 0.4441], ["Si", 0.0, 0.3333, 0.4441], ["C", 1.0, 0.5, 0.4302], ["C", 0.1667, 0.8333, 0.4302], ["C", 0.0, 0.0, 0.4302], ["C", 0.1667, 0.3333, 0.4302], ["C", 0.3333, 0.6667, 0.4302], ["C", 0.3333, 0.1667, 0.4302], ["C", 0.5, 0.5, 0.4302], ["C", 0.6667, 0.8333, 0.4302], ["C", 0.5, 1.0, 0.4302], ["C", 0.6667, 0.3333, 0.4302], ["C", 0.8333, 0.6667, 0.4302], ["C", 0.8333, 0.1667, 0.4302], ["Si", 1.0, 0.5, 0.3878], ["Si", 0.1667, 0.8333, 0.3878], ["Si", 0.0, 0.0, 0.3878], ["Si", 0.1667, 0.3333, 0.3878], ["Si", 0.3333, 0.6667, 0.3878], ["Si", 0.3333, 0.1667, 0.3878], ["Si", 0.5, 0.5, 0.3878], ["Si", 0.6667, 0.8333, 0.3878], ["Si", 0.5, 1.0, 0.3878], ["Si", 0.6667, 0.3333, 0.3878], ["Si", 0.8333, 0.6667, 0.3878], ["Si", 0.8333, 0.1667, 0.3878], ["C", 0.1667, 0.6667, 0.3737], ["C", 0.3333, 0.0, 0.3737], ["C", 0.1667, 0.1667, 0.3737], ["C", 0.3333, 0.5, 0.3737], ["C", 0.5, 0.8333, 0.3737], ["C", 0.5, 0.3333, 0.3737], ["C", 0.6667, 0.6667, 0.3737], ["C", 0.8333, 0.0, 0.3737], ["C", 0.6667, 0.1667, 0.3737], ["C", 0.8333, 0.5, 0.3737], ["C", 0.0, 0.8333, 0.3737], ["C", 0.0, 0.3333, 0.3737], ["H", 0.1667, 0.6667, 0.3498], ["H", 0.3333, 0.0, 0.3498], ["H", 0.1667, 0.1667, 0.3498], ["H", 0.3333, 0.5, 0.3498], ["H", 0.5, 0.8333, 0.3498], ["H", 0.5, 0.3333, 0.3498], ["H", 0.6667, 0.6667, 0.3498], ["H", 0.8333, 0.0, 0.3498], ["H", 0.6667, 0.1667, 0.3498], ["H", 0.8333, 0.5, 0.3498], ["H", 0.0, 0.8333, 0.3498], ["H", 0.0, 0.3333, 0.3498], ["Si", 0.0024, 0.5112, 0.9986], ["Si", 0.1689, 0.843, 0.9997], ["Si", 0.0023, 0.0068, 0.0006], ["Si", 0.1682, 0.3383, 0.9995], ["Si", 0.3368, 0.6747, 0.0007], ["Si", 0.3375, 0.1781, 0.9974], ["Si", 0.5021, 0.5095, 0.0001], ["Si", 0.6675, 0.8412, 0.0011], ["Si", 0.5049, 0.0078, 0.9989], ["Si", 0.6706, 0.3414, 0.0004], ["Si", 0.8319, 0.6728, 0.0011], ["Si", 0.8349, 0.1759, 0.0012], ["C", 0.1693, 0.674, 0.0135], ["C", 0.3375, 0.01, 0.0123], ["C", 0.1695, 0.1726, 0.0136], ["C", 0.3338, 0.5054, 0.0136], ["C", 0.5012, 0.8396, 0.0145], ["C", 0.5025, 0.3419, 0.0133], ["C", 0.6662, 0.6736, 0.0147], ["C", 0.835, 0.0071, 0.0143], ["C", 0.6683, 0.1733, 0.0144], ["C", 0.8369, 0.5077, 0.0143], ["C", 0.0007, 0.8394, 0.0141], ["C", 0.003, 0.3427, 0.0131], ["Si", 0.1669, 0.6676, 0.0561], ["Si", 0.3343, 0.0023, 0.0554], ["Si", 0.1675, 0.1675, 0.056], ["Si", 0.3332, 0.5006, 0.0563], ["Si", 0.5, 0.8344, 0.0565], ["Si", 0.5001, 0.3345, 0.0559], ["Si", 0.6663, 0.6675, 0.0567], ["Si", 0.8335, 0.001, 0.0566], ["Si", 0.6666, 0.1675, 0.0564], ["Si", 0.8343, 0.5012, 0.0564], ["Si", 0.0003, 0.8345, 0.0564], ["Si", 0.0006, 0.3353, 0.056], ["C", 0.1667, 0.5, 0.0703], ["C", 0.3333, 0.8333, 0.0703], ["C", 0.1667, 1.0, 0.0703], ["C", 0.3333, 0.3333, 0.0703], ["C", 0.5, 0.6667, 0.0703], ["C", 0.5, 0.1667, 0.0703], ["C", 0.6667, 0.5, 0.0703], ["C", 0.8333, 0.8333, 0.0703], ["C", 0.6667, 1.0, 0.0703], ["C", 0.8333, 0.3333, 0.0703], ["C", 0.0, 0.6667, 0.0703], ["C", 0.0, 0.1667, 0.0703], ["Si", 0.1667, 0.5, 0.1127], ["Si", 0.3333, 0.8333, 0.1127], ["Si", 0.1667, 1.0, 0.1127], ["Si", 0.3333, 0.3333, 0.1127], ["Si", 0.5, 0.6667, 0.1127], ["Si", 0.5, 0.1667, 0.1127], ["Si", 0.6667, 0.5, 0.1127], ["Si", 0.8333, 0.8333, 0.1127], ["Si", 0.6667, 1.0, 0.1127], ["Si", 0.8333, 0.3333, 0.1127], ["Si", 0.0, 0.6667, 0.1127], ["Si", 0.0, 0.1667, 0.1127], ["C", 0.1667, 0.6667, 0.1268], ["C", 0.3333, 0.0, 0.1268], ["C", 0.1667, 0.1667, 0.1268], ["C", 0.3333, 0.5, 0.1268], ["C", 0.5, 0.8333, 0.1268], ["C", 0.5, 0.3333, 0.1268], ["C", 0.6667, 0.6667, 0.1268], ["C", 0.8333, 0.0, 0.1268], ["C", 0.6667, 0.1667, 0.1268], ["C", 0.8333, 0.5, 0.1268], ["C", 0.0, 0.8333, 0.1268], ["C", 0.0, 0.3333, 0.1268], ["Si", 0.1667, 0.6667, 0.169], ["Si", 0.3333, 0.0, 0.169], ["Si", 0.1667, 0.1667, 0.169], ["Si", 0.3333, 0.5, 0.169], ["Si", 0.5, 0.8333, 0.169], ["Si", 0.5, 0.3333, 0.169], ["Si", 0.6667, 0.6667, 0.169], ["Si", 0.8333, 0.0, 0.169], ["Si", 0.6667, 0.1667, 0.169], ["Si", 0.8333, 0.5, 0.169], ["Si", 0.0, 0.8333, 0.169], ["Si", 0.0, 0.3333, 0.169], ["C", 1.0, 0.5, 0.183], ["C", 0.1667, 0.8333, 0.183], ["C", 0.0, 0.0, 0.183], ["C", 0.1667, 0.3333, 0.183], ["C", 0.3333, 0.6667, 0.183], ["C", 0.3333, 0.1667, 0.183], ["C", 0.5, 0.5, 0.183], ["C", 0.6667, 0.8333, 0.183], ["C", 0.5, 1.0, 0.183], ["C", 0.6667, 0.3333, 0.183], ["C", 0.8333, 0.6667, 0.183], ["C", 0.8333, 0.1667, 0.183], ["Si", 1.0, 0.5, 0.2253], ["Si", 0.1667, 0.8333, 0.2253], ["Si", 0.0, 0.0, 0.2253], ["Si", 0.1667, 0.3333, 0.2253], ["Si", 0.3333, 0.6667, 0.2253], ["Si", 0.3333, 0.1667, 0.2253], ["Si", 0.5, 0.5, 0.2253], ["Si", 0.6667, 0.8333, 0.2253], ["Si", 0.5, 1.0, 0.2253], ["Si", 0.6667, 0.3333, 0.2253], ["Si", 0.8333, 0.6667, 0.2253], ["Si", 0.8333, 0.1667, 0.2253], ["C", 0.1667, 0.6667, 0.2395], ["C", 0.3333, 0.0, 0.2395], ["C", 0.1667, 0.1667, 0.2395], ["C", 0.3333, 0.5, 0.2395], ["C", 0.5, 0.8333, 0.2395], ["C", 0.5, 0.3333, 0.2395], ["C", 0.6667, 0.6667, 0.2395], ["C", 0.8333, 0.0, 0.2395], ["C", 0.6667, 0.1667, 0.2395], ["C", 0.8333, 0.5, 0.2395], ["C", 0.0, 0.8333, 0.2395], ["C", 0.0, 0.3333, 0.2395], ["H", 0.1667, 0.6667, 0.2634], ["H", 0.3333, 0.0, 0.2634], ["H", 0.1667, 0.1667, 0.2634], ["H", 0.3333, 0.5, 0.2634], ["H", 0.5, 0.8333, 0.2634], ["H", 0.5, 0.3333, 0.2634], ["H", 0.6667, 0.6667, 0.2634], ["H", 0.8333, 0.0, 0.2634], ["H", 0.6667, 0.1667, 0.2634], ["H", 0.8333, 0.5, 0.2634], ["H", 0.0, 0.8333, 0.2634], ["H", 0.0, 0.3333, 0.2634], ["O", 0.1665, 0.3307, 0.9626], ["Ga", 0.1955, 0.0729, 0.8331], ["O", 0.8837, 0.4628, 0.7105], ["O", 0.5071, 0.4689, 0.7659], ["O", 0.5029, 0.4822, 0.65], ["O", 0.9088, 0.9698, 0.7549], ["O", 0.1286, 0.18, 0.853], ["O", 0.665, 0.8435, 0.9636], ["O", 0.3546, 0.5182, 0.9124], ["O", 0.9018, 0.6913, 0.915], ["O", 0.673, 0.0845, 0.7634], ["O", 0.0893, 0.2638, 0.9035], ["Zr", 0.7426, 0.2114, 0.8746], ["Ga", 0.5254, 0.8773, 0.8169], ["Zr", 0.2388, 0.3964, 0.8704], ["O", 0.9879, 0.9307, 0.8947], ["O", 0.6429, 0.7633, 0.9115], ["O", 0.8516, 0.0361, 0.9216], ["Ga", 0.8208, 0.3173, 0.6815], ["Ga", 0.2139, 0.5551, 0.8091], ["O", 0.7683, 0.7923, 0.8567], ["Ga", 0.3017, 0.172, 0.7354], ["O", 0.6763, 0.3294, 0.6499], ["Zr", 0.6506, 0.4143, 0.739], ["O", 0.5238, 0.0086, 0.9629], ["O", 0.2719, 0.4219, 0.8195], ["Ga", 0.4706, 0.1307, 0.8344], ["Ga", 0.7655, 0.9862, 0.7735], ["Ga", 0.1809, 0.5291, 0.6719], ["O", 0.6597, 0.501, 0.6975], ["Zr", 0.4995, 0.2903, 0.6768], ["O", 0.7755, 0.3892, 0.7728], ["Ga", 0.6602, 0.8841, 0.8785], ["O", 0.0868, 0.6967, 0.7536], ["O", 0.5574, 0.5147, 0.832], ["O", 0.3441, 0.049, 0.6954], ["O", 0.9075, 0.1613, 0.7924], ["O", 0.0086, 0.5338, 0.9609], ["O", 0.187, 0.425, 0.7054], ["Zr", 0.36, 0.491, 0.7354], ["O", 0.0368, 0.5481, 0.8048], ["O", 0.1821, 0.8461, 0.6495], ["O", 0.2212, 0.2506, 0.7618], ["O", 0.1378, 0.1191, 0.7068], ["Ga", 0.4845, 0.6702, 0.938], ["O", 0.3857, 0.3385, 0.8806], ["O", 0.49, 0.6388, 0.7084], ["O", 0.3236, 0.1687, 0.6482], ["O", 0.8187, 0.6811, 0.6502], ["O", 0.2429, 0.7415, 0.9074], ["Ga", 0.028, 0.6462, 0.7137], ["Ga", 0.9118, 0.5387, 0.8368], ["O", 0.8405, 0.3506, 0.9064], ["Ga", 0.7126, 0.6964, 0.821], ["O", 0.8168, 0.6726, 0.9649], ["O", 0.8125, 0.0657, 0.8623], ["Ga", 0.905, 0.7456, 0.8747], ["Ga", 0.678, 0.029, 0.9406], ["O", 0.0684, 0.9883, 0.8037], ["O", 0.6627, 0.8414, 0.6499], ["O", 0.0076, 0.016, 0.6495], ["Zr", 0.6499, 0.6635, 0.6779], ["Ga", 0.9779, 0.087, 0.8807], ["O", 0.0204, 0.8151, 0.706], ["Ga", 0.5468, 0.0747, 0.7339], ["Ga", 0.2766, 0.7503, 0.7624], ["O", 0.7849, 0.5372, 0.867], ["Ga", 0.8801, 0.8206, 0.7304], ["Ga", 0.419, 0.3973, 0.8029], ["O", 0.9991, 0.4791, 0.6522], ["Ga", 0.0798, 0.2404, 0.6903], ["Zr", 0.8021, 0.4849, 0.9312], ["O", 0.4952, 0.5236, 0.9627], ["O", 0.2064, 0.5647, 0.8542], ["Zr", 0.3986, 0.3614, 0.9291], ["O", 0.5733, 0.2456, 0.8657], ["O", 0.2791, 0.5755, 0.7662], ["O", 0.6557, 0.8274, 0.7993], ["O", 0.6326, 0.2449, 0.7059], ["O", 0.8099, 0.6396, 0.748], ["O", 0.8398, 0.18, 0.964], ["Ga", 0.754, 0.0045, 0.6804], ["O", 0.3476, 0.207, 0.961], ["O", 0.3775, 0.2143, 0.8155], ["Zr", 0.1379, 0.9759, 0.6761], ["O", 0.3386, 0.6757, 0.6504], ["O", 0.1662, 0.8402, 0.9635], ["O", 0.3332, 0.776, 0.8041], ["O", 0.6029, 0.4395, 0.9143], ["O", 0.0498, 0.7178, 0.8565], ["O", 0.2962, 0.9815, 0.8489], ["Zr", 0.2581, 0.7717, 0.8654], ["Ga", 0.1825, 0.6985, 0.9452], ["O", 0.8025, 0.1555, 0.6493], ["O", 0.5996, 0.0797, 0.8193], ["O", 0.8919, 0.1876, 0.6991], ["O", 0.1988, 0.6819, 0.6963], ["O", 0.7855, 0.857, 0.6997], ["O", 0.686, 0.3533, 0.9645], ["O", 0.996, 0.0094, 0.9636], ["O", 0.3393, 0.681, 0.9627], ["O", 0.4698, 0.1866, 0.7521], ["O", 0.4851, 0.9951, 0.6479], ["Ga", 0.9224, 0.5948, 0.7771], ["O", 0.8303, 0.3321, 0.8349], ["Zr", 0.8529, 0.8403, 0.9339], ["Ga", 0.0546, 0.1211, 0.7811], ["Ga", 0.0052, 0.1912, 0.9425], ["O", 0.6157, 0.0239, 0.9016], ["O", 0.5888, 0.9727, 0.7005], ["O", 0.849, 0.6452, 0.8099], ["Zr", 0.3837, 0.8759, 0.6845], ["Ga", 0.5849, 0.4289, 0.869], ["O", 0.4888, 0.8234, 0.8564], ["Ga", 0.7812, 0.2415, 0.796], ["O", 0.4106, 0.3383, 0.7126], ["O", 0.3817, 0.8874, 0.7355], ["O", 0.157, 0.3385, 0.6517]]}, "structure_after_r2scan": {"lattice_angstrom": [[9.228, 5.328, 0.0], [-9.228, 5.328, 0.0], [0.0, 0.0, 44.692]], "sites_fractional": [["Si", 0.9983, 0.4935, 0.6149], ["Si", 0.1677, 0.8301, 0.6127], ["Si", 0.9973, 0.9991, 0.6129], ["Si", 0.1608, 0.3275, 0.6139], ["Si", 0.3348, 0.6657, 0.6134], ["Si", 0.3283, 0.1616, 0.6118], ["Si", 0.4969, 0.4921, 0.6132], ["Si", 0.6642, 0.8315, 0.6135], ["Si", 0.4955, 0.9978, 0.6128], ["Si", 0.6685, 0.3304, 0.6124], ["Si", 0.8307, 0.6659, 0.6145], ["Si", 0.8251, 0.1617, 0.6132], ["C", 0.165, 0.6616, 0.6001], ["C", 0.3302, 0.997, 0.5981], ["C", 0.1636, 0.1649, 0.5989], ["C", 0.3304, 0.4957, 0.6003], ["C", 0.4987, 0.8319, 0.5993], ["C", 0.4988, 0.3282, 0.599], ["C", 0.6626, 0.6632, 0.5996], ["C", 0.8304, 0.9975, 0.5995], ["C", 0.6627, 0.1632, 0.5983], ["C", 0.8346, 0.4998, 0.6003], ["C", 0.9994, 0.8317, 0.5999], ["C", 0.9954, 0.3279, 0.5996], ["Si", 0.166, 0.6654, 0.5573], ["Si", 0.3328, 0.9995, 0.5565], ["Si", 0.1659, 0.1665, 0.5568], ["Si", 0.3327, 0.4992, 0.5573], ["Si", 0.4998, 0.833, 0.557], ["Si", 0.5, 0.3323, 0.5568], ["Si", 0.6658, 0.666, 0.5572], ["Si", 0.8327, 0.9996, 0.557], ["Si", 0.6658, 0.166, 0.5566], ["Si", 0.8341, 0.5002, 0.5575], ["Si", 0.9999, 0.833, 0.5573], ["Si", 0.999, 0.3323, 0.5572], ["C", 0.1667, 0.5, 0.5429], ["C", 0.3333, 0.8333, 0.5429], ["C", 0.1667, 1.0, 0.5429], ["C", 0.3333, 0.3333, 0.5429], ["C", 0.5, 0.6667, 0.5429], ["C", 0.5, 0.1667, 0.5429], ["C", 0.6667, 0.5, 0.5429], ["C", 0.8333, 0.8333, 0.5429], ["C", 0.6667, 1.0, 0.5429], ["C", 0.8333, 0.3333, 0.5429], ["C", 0.0, 0.6667, 0.5429], ["C", 0.0, 0.1667, 0.5429], ["Si", 0.1667, 0.5, 0.5005], ["Si", 0.3333, 0.8333, 0.5005], ["Si", 0.1667, 1.0, 0.5005], ["Si", 0.3333, 0.3333, 0.5005], ["Si", 0.5, 0.6667, 0.5005], ["Si", 0.5, 0.1667, 0.5005], ["Si", 0.6667, 0.5, 0.5005], ["Si", 0.8333, 0.8333, 0.5005], ["Si", 0.6667, 1.0, 0.5005], ["Si", 0.8333, 0.3333, 0.5005], ["Si", 0.0, 0.6667, 0.5005], ["Si", 0.0, 0.1667, 0.5005], ["C", 0.1667, 0.6667, 0.4864], ["C", 0.3333, 0.0, 0.4864], ["C", 0.1667, 0.1667, 0.4864], ["C", 0.3333, 0.5, 0.4864], ["C", 0.5, 0.8333, 0.4864], ["C", 0.5, 0.3333, 0.4864], ["C", 0.6667, 0.6667, 0.4864], ["C", 0.8333, 0.0, 0.4864], ["C", 0.6667, 0.1667, 0.4864], ["C", 0.8333, 0.5, 0.4864], ["C", 0.0, 0.8333, 0.4864], ["C", 0.0, 0.3333, 0.4864], ["Si", 0.1667, 0.6667, 0.4441], ["Si", 0.3333, 0.0, 0.4441], ["Si", 0.1667, 0.1667, 0.4441], ["Si", 0.3333, 0.5, 0.4441], ["Si", 0.5, 0.8333, 0.4441], ["Si", 0.5, 0.3333, 0.4441], ["Si", 0.6667, 0.6667, 0.4441], ["Si", 0.8333, 0.0, 0.4441], ["Si", 0.6667, 0.1667, 0.4441], ["Si", 0.8333, 0.5, 0.4441], ["Si", 0.0, 0.8333, 0.4441], ["Si", 0.0, 0.3333, 0.4441], ["C", 1.0, 0.5, 0.4302], ["C", 0.1667, 0.8333, 0.4302], ["C", 0.0, 0.0, 0.4302], ["C", 0.1667, 0.3333, 0.4302], ["C", 0.3333, 0.6667, 0.4302], ["C", 0.3333, 0.1667, 0.4302], ["C", 0.5, 0.5, 0.4302], ["C", 0.6667, 0.8333, 0.4302], ["C", 0.5, 1.0, 0.4302], ["C", 0.6667, 0.3333, 0.4302], ["C", 0.8333, 0.6667, 0.4302], ["C", 0.8333, 0.1667, 0.4302], ["Si", 1.0, 0.5, 0.3878], ["Si", 0.1667, 0.8333, 0.3878], ["Si", 0.0, 0.0, 0.3878], ["Si", 0.1667, 0.3333, 0.3878], ["Si", 0.3333, 0.6667, 0.3878], ["Si", 0.3333, 0.1667, 0.3878], ["Si", 0.5, 0.5, 0.3878], ["Si", 0.6667, 0.8333, 0.3878], ["Si", 0.5, 1.0, 0.3878], ["Si", 0.6667, 0.3333, 0.3878], ["Si", 0.8333, 0.6667, 0.3878], ["Si", 0.8333, 0.1667, 0.3878], ["C", 0.1667, 0.6667, 0.3737], ["C", 0.3333, 0.0, 0.3737], ["C", 0.1667, 0.1667, 0.3737], ["C", 0.3333, 0.5, 0.3737], ["C", 0.5, 0.8333, 0.3737], ["C", 0.5, 0.3333, 0.3737], ["C", 0.6667, 0.6667, 0.3737], ["C", 0.8333, 0.0, 0.3737], ["C", 0.6667, 0.1667, 0.3737], ["C", 0.8333, 0.5, 0.3737], ["C", 0.0, 0.8333, 0.3737], ["C", 0.0, 0.3333, 0.3737], ["H", 0.1667, 0.6667, 0.3498], ["H", 0.3333, 0.0, 0.3498], ["H", 0.1667, 0.1667, 0.3498], ["H", 0.3333, 0.5, 0.3498], ["H", 0.5, 0.8333, 0.3498], ["H", 0.5, 0.3333, 0.3498], ["H", 0.6667, 0.6667, 0.3498], ["H", 0.8333, 0.0, 0.3498], ["H", 0.6667, 0.1667, 0.3498], ["H", 0.8333, 0.5, 0.3498], ["H", 0.0, 0.8333, 0.3498], ["H", 0.0, 0.3333, 0.3498], ["Si", 0.0022, 0.5058, 0.9989], ["Si", 0.1692, 0.8378, 0.9994], ["Si", 0.0023, 0.0014, 0.0006], ["Si", 0.167, 0.3328, 0.9993], ["Si", 0.3375, 0.6697, 0.0005], ["Si", 0.337, 0.1724, 0.998], ["Si", 0.502, 0.5037, 0.0002], ["Si", 0.6675, 0.8361, 0.001], ["Si", 0.5055, 0.0035, 0.9986], ["Si", 0.6711, 0.3368, 0.0005], ["Si", 0.8325, 0.6683, 0.0013], ["Si", 0.8347, 0.1703, 0.0009], ["C", 0.1699, 0.6696, 0.0134], ["C", 0.3374, 0.005, 0.0123], ["C", 0.1691, 0.1682, 0.0137], ["C", 0.3337, 0.5008, 0.0134], ["C", 0.5014, 0.8355, 0.0143], ["C", 0.5029, 0.3373, 0.0133], ["C", 0.6662, 0.6691, 0.0146], ["C", 0.8352, 0.0026, 0.0142], ["C", 0.6686, 0.1692, 0.0143], ["C", 0.837, 0.5036, 0.0144], ["C", 0.0016, 0.8352, 0.0141], ["C", 0.0023, 0.338, 0.0131], ["Si", 0.1671, 0.6669, 0.056], ["Si", 0.3343, 0.0013, 0.0554], ["Si", 0.1673, 0.1667, 0.056], ["Si", 0.3331, 0.4998, 0.0561], ["Si", 0.5, 0.8337, 0.0564], ["Si", 0.5002, 0.3338, 0.0559], ["Si", 0.6661, 0.6668, 0.0566], ["Si", 0.8334, 0.0002, 0.0564], ["Si", 0.6667, 0.1668, 0.0563], ["Si", 0.8344, 0.5005, 0.0564], ["Si", 0.0005, 0.8338, 0.0563], ["Si", 0.0003, 0.3344, 0.0559], ["C", 0.1667, 0.5, 0.0703], ["C", 0.3333, 0.8333, 0.0703], ["C", 0.1667, 1.0, 0.0703], ["C", 0.3333, 0.3333, 0.0703], ["C", 0.5, 0.6667, 0.0703], ["C", 0.5, 0.1667, 0.0703], ["C", 0.6667, 0.5, 0.0703], ["C", 0.8333, 0.8333, 0.0703], ["C", 0.6667, 1.0, 0.0703], ["C", 0.8333, 0.3333, 0.0703], ["C", 0.0, 0.6667, 0.0703], ["C", 0.0, 0.1667, 0.0703], ["Si", 0.1667, 0.5, 0.1127], ["Si", 0.3333, 0.8333, 0.1127], ["Si", 0.1667, 1.0, 0.1127], ["Si", 0.3333, 0.3333, 0.1127], ["Si", 0.5, 0.6667, 0.1127], ["Si", 0.5, 0.1667, 0.1127], ["Si", 0.6667, 0.5, 0.1127], ["Si", 0.8333, 0.8333, 0.1127], ["Si", 0.6667, 1.0, 0.1127], ["Si", 0.8333, 0.3333, 0.1127], ["Si", 0.0, 0.6667, 0.1127], ["Si", 0.0, 0.1667, 0.1127], ["C", 0.1667, 0.6667, 0.1268], ["C", 0.3333, 0.0, 0.1268], ["C", 0.1667, 0.1667, 0.1268], ["C", 0.3333, 0.5, 0.1268], ["C", 0.5, 0.8333, 0.1268], ["C", 0.5, 0.3333, 0.1268], ["C", 0.6667, 0.6667, 0.1268], ["C", 0.8333, 0.0, 0.1268], ["C", 0.6667, 0.1667, 0.1268], ["C", 0.8333, 0.5, 0.1268], ["C", 0.0, 0.8333, 0.1268], ["C", 0.0, 0.3333, 0.1268], ["Si", 0.1667, 0.6667, 0.169], ["Si", 0.3333, 0.0, 0.169], ["Si", 0.1667, 0.1667, 0.169], ["Si", 0.3333, 0.5, 0.169], ["Si", 0.5, 0.8333, 0.169], ["Si", 0.5, 0.3333, 0.169], ["Si", 0.6667, 0.6667, 0.169], ["Si", 0.8333, 0.0, 0.169], ["Si", 0.6667, 0.1667, 0.169], ["Si", 0.8333, 0.5, 0.169], ["Si", 0.0, 0.8333, 0.169], ["Si", 0.0, 0.3333, 0.169], ["C", 1.0, 0.5, 0.183], ["C", 0.1667, 0.8333, 0.183], ["C", 0.0, 0.0, 0.183], ["C", 0.1667, 0.3333, 0.183], ["C", 0.3333, 0.6667, 0.183], ["C", 0.3333, 0.1667, 0.183], ["C", 0.5, 0.5, 0.183], ["C", 0.6667, 0.8333, 0.183], ["C", 0.5, 1.0, 0.183], ["C", 0.6667, 0.3333, 0.183], ["C", 0.8333, 0.6667, 0.183], ["C", 0.8333, 0.1667, 0.183], ["Si", 1.0, 0.5, 0.2253], ["Si", 0.1667, 0.8333, 0.2253], ["Si", 0.0, 0.0, 0.2253], ["Si", 0.1667, 0.3333, 0.2253], ["Si", 0.3333, 0.6667, 0.2253], ["Si", 0.3333, 0.1667, 0.2253], ["Si", 0.5, 0.5, 0.2253], ["Si", 0.6667, 0.8333, 0.2253], ["Si", 0.5, 1.0, 0.2253], ["Si", 0.6667, 0.3333, 0.2253], ["Si", 0.8333, 0.6667, 0.2253], ["Si", 0.8333, 0.1667, 0.2253], ["C", 0.1667, 0.6667, 0.2395], ["C", 0.3333, 0.0, 0.2395], ["C", 0.1667, 0.1667, 0.2395], ["C", 0.3333, 0.5, 0.2395], ["C", 0.5, 0.8333, 0.2395], ["C", 0.5, 0.3333, 0.2395], ["C", 0.6667, 0.6667, 0.2395], ["C", 0.8333, 0.0, 0.2395], ["C", 0.6667, 0.1667, 0.2395], ["C", 0.8333, 0.5, 0.2395], ["C", 0.0, 0.8333, 0.2395], ["C", 0.0, 0.3333, 0.2395], ["H", 0.1667, 0.6667, 0.2634], ["H", 0.3333, 0.0, 0.2634], ["H", 0.1667, 0.1667, 0.2634], ["H", 0.3333, 0.5, 0.2634], ["H", 0.5, 0.8333, 0.2634], ["H", 0.5, 0.3333, 0.2634], ["H", 0.6667, 0.6667, 0.2634], ["H", 0.8333, 0.0, 0.2634], ["H", 0.6667, 0.1667, 0.2634], ["H", 0.8333, 0.5, 0.2634], ["H", 0.0, 0.8333, 0.2634], ["H", 0.0, 0.3333, 0.2634], ["O", 0.1619, 0.3216, 0.9626], ["Ga", 0.1958, 0.0474, 0.834], ["O", 0.8813, 0.4366, 0.7103], ["O", 0.508, 0.4424, 0.7662], ["O", 0.5005, 0.4743, 0.65], ["O", 0.9091, 0.9372, 0.7561], ["O", 0.1301, 0.1559, 0.8537], ["O", 0.6642, 0.8353, 0.9634], ["O", 0.3565, 0.4994, 0.9119], ["O", 0.9021, 0.6706, 0.9153], ["O", 0.6773, 0.0557, 0.7636], ["O", 0.0902, 0.2443, 0.9032], ["Zr", 0.7391, 0.1821, 0.875], ["Ga", 0.524, 0.8465, 0.8168], ["Zr", 0.2407, 0.3739, 0.8706], ["O", 0.9836, 0.9066, 0.8943], ["O", 0.6435, 0.7418, 0.9119], ["O", 0.8532, 0.0209, 0.9214], ["Ga", 0.8162, 0.2933, 0.681], ["Ga", 0.2141, 0.5264, 0.8089], ["O", 0.7634, 0.7577, 0.8568], ["Ga", 0.3049, 0.1374, 0.7334], ["O", 0.6747, 0.3246, 0.6493], ["Zr", 0.6491, 0.3861, 0.7385], ["O", 0.5256, 0.0031, 0.9627], ["O", 0.276, 0.3971, 0.8197], ["Ga", 0.4705, 0.1008, 0.8338], ["Ga", 0.7683, 0.9572, 0.7746], ["Ga", 0.1812, 0.5131, 0.6715], ["O", 0.6598, 0.4823, 0.6975], ["Zr", 0.4988, 0.272, 0.6758], ["O", 0.775, 0.3579, 0.7724], ["Ga", 0.6591, 0.855, 0.8782], ["O", 0.0853, 0.6663, 0.7538], ["O", 0.5589, 0.4826, 0.832], ["O", 0.3273, 0.0234, 0.6976], ["O", 0.9111, 0.1322, 0.7928], ["O", 0.0083, 0.5243, 0.9609], ["O", 0.1877, 0.4058, 0.7054], ["Zr", 0.3593, 0.4623, 0.7354], ["O", 0.0358, 0.5169, 0.805], ["O", 0.1818, 0.8368, 0.6496], ["O", 0.2249, 0.2144, 0.7613], ["O", 0.1352, 0.1017, 0.7059], ["Ga", 0.4806, 0.6535, 0.9377], ["O", 0.3869, 0.315, 0.8813], ["O", 0.4903, 0.6143, 0.7098], ["O", 0.3201, 0.1567, 0.6487], ["O", 0.8224, 0.675, 0.6505], ["O", 0.2404, 0.7213, 0.9073], ["Ga", 0.0256, 0.6205, 0.7138], ["Ga", 0.9121, 0.5093, 0.8371], ["O", 0.8367, 0.3196, 0.9072], ["Ga", 0.7119, 0.6648, 0.8207], ["O", 0.8191, 0.6666, 0.9651], ["O", 0.8092, 0.036, 0.8621], ["Ga", 0.904, 0.7181, 0.8749], ["Ga", 0.6768, 0.0119, 0.9409], ["O", 0.0687, 0.9597, 0.8049], ["O", 0.6651, 0.832, 0.6506], ["O", 0.0024, 0.0083, 0.6499], ["Zr", 0.6493, 0.6439, 0.678], ["Ga", 0.977, 0.0656, 0.8809], ["O", 0.0159, 0.7891, 0.7066], ["Ga", 0.5506, 0.0477, 0.7345], ["Ga", 0.2763, 0.7223, 0.7622], ["O", 0.787, 0.5062, 0.868], ["Ga", 0.8739, 0.7886, 0.7311], ["Ga", 0.4192, 0.3674, 0.8027], ["O", 0.0027, 0.4749, 0.652], ["Ga", 0.079, 0.223, 0.6893], ["Zr", 0.8061, 0.4633, 0.9306], ["O", 0.4962, 0.5124, 0.9625], ["O", 0.2053, 0.5386, 0.854], ["Zr", 0.4056, 0.3458, 0.9292], ["O", 0.5711, 0.2161, 0.8655], ["O", 0.2778, 0.5468, 0.7662], ["O", 0.6545, 0.7959, 0.7995], ["O", 0.6294, 0.2197, 0.7044], ["O", 0.8082, 0.6087, 0.7485], ["O", 0.8388, 0.1687, 0.9636], ["Ga", 0.7536, 0.9844, 0.681], ["O", 0.3468, 0.1957, 0.9615], ["O", 0.3768, 0.1855, 0.8159], ["Zr", 0.12, 0.951, 0.6762], ["O", 0.3384, 0.6685, 0.6507], ["O", 0.1667, 0.832, 0.9632], ["O", 0.3322, 0.7474, 0.8041], ["O", 0.6065, 0.4179, 0.914], ["O", 0.0485, 0.69, 0.8567], ["O", 0.2964, 0.9541, 0.8492], ["Zr", 0.2576, 0.7462, 0.8652], ["Ga", 0.1817, 0.6891, 0.9452], ["O", 0.801, 0.1514, 0.6497], ["O", 0.5991, 0.0486, 0.8193], ["O", 0.8905, 0.1631, 0.6992], ["O", 0.1982, 0.6631, 0.6966], ["O", 0.7837, 0.8346, 0.7009], ["O", 0.6871, 0.3451, 0.9646], ["O", 0.9971, 0.9999, 0.9635], ["O", 0.3394, 0.6718, 0.9624], ["O", 0.4765, 0.1615, 0.7518], ["O", 0.4831, 0.9931, 0.6489], ["Ga", 0.9211, 0.5619, 0.7772], ["O", 0.8302, 0.3013, 0.835], ["Zr", 0.8554, 0.8256, 0.934], ["Ga", 0.0579, 0.0898, 0.7809], ["Ga", 0.0041, 0.1793, 0.9423], ["O", 0.6123, 0.9962, 0.9016], ["O", 0.5844, 0.9494, 0.7002], ["O", 0.8474, 0.6119, 0.8101], ["Zr", 0.3782, 0.86, 0.6841], ["Ga", 0.5852, 0.4001, 0.869], ["O", 0.4874, 0.7931, 0.8564], ["Ga", 0.785, 0.2134, 0.7959], ["O", 0.4155, 0.3134, 0.7132], ["O", 0.3811, 0.8636, 0.736], ["O", 0.156, 0.3306, 0.6513]]}, "definitions": "The barrier for holes is the channel's valence edge less the insulator's, and that for electrons is the insulator's conduction edge less the channel's. By our own rule, the glass's valence edge passes over one filled level for every 20 anions, which in oxides usually puts it 0.2 to 0.7 eV under the highest, and with nitrogen can put it further. Its conduction edge passes over up to as many empty levels that are spread over fewer than ten atoms.", "run_times": ["r²SCAN and HSE06 on the channel's crystal (8 atoms): 8 s on 16 vCPUs (Intel Xeon).", "melt, quench and vibrations of the glass with PET-MAD, 6 runs (114 atoms): 2,698 to 2,878 s each on 4 vCPUs (AMD EPYC).", "r²SCAN relaxation of the glass in the DFT code, 6 runs (114 atoms): 90 to 799 s each on 16 vCPUs (AMD EPYC, Intel Xeon).", "levels of the glass in the DFT code, once with HSE06 and twice with dielectric-dependent PBE0, 6 runs (114 atoms): 331 to 737 s each on 16 vCPUs (AMD EPYC, Intel Xeon).", "melt and quench of the insulator on the channel with PET-MAD, 10 runs (286 atoms): 660 to 1,537 s each on 16 vCPUs (AMD EPYC, Intel Xeon).", "r²SCAN relaxation of the stack in the DFT code, 10 runs (382 atoms): 188 to 759 s each on 16 vCPUs (AMD EPYC, Intel Xeon)."]}